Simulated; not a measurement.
{"formula": "Fe4Rh2Ir3", "space_group": "C2/m", "property": "magnetic moments under pressure", "method": {"name": "r²SCAN, from cells of slightly less and more volume with the shape and atoms relaxed, at 0 K", "program": "dft", "known_error": "In our tests of r²SCAN on three strongly magnetic metals, the net moment's fall with pressure was within 12% of the measured one in two of them, but three times too small in YFe₂, and in 29 crystals whose d ln m/d ln V was 1 or more, another meta-GGA found no magnetic order in half, and typically differed by a factor of two in the rest."}, "notes": ["The values leave out spin–orbit coupling.", "The remaining notes are on the crystal's structure and ground state.", "r²SCAN puts the magnetic metals Cr, Fe and Co too low in energy beside many of their compounds, so one that has been made can seem unstable, most of all where that element is among its competing phases.", "r²SCAN can give a metal moments that are too large, or that the real one lacks, and can choose the wrong order."], "values": {"log_moment_slope_with_log_volume": 0.75, "hydrostatic_bulk_modulus_GPa": 239}, "structure": {"cell": {"a": 8.142, "b": 3.836, "c": 7.901, "beta": 103.97}, "sites": [["Fe", "4i", 0.0063, 0, 0.3346], ["Fe", "4i", 0.3368, 0, 0.1099], ["Rh", "4i", 0.3286, 0, 0.779], ["Ir", "2a", 0, 0, 0], ["Ir", "4i", 0.3359, 0, 0.4397]], "relaxed_in": "r²SCAN", "starting_structure": "a calculated one from the Alexandria database"}, "ground_state": {"method": "r²SCAN", "program": "dft", "energy_above_hull_meV_per_atom": 76, "magnetic_order": "antiferromagnetic"}, "notes_on_the_results": {"notes": ["With 2% less and more volume (steps of 0.02 in ln V), and the shape and atoms relaxed, in the same magnetic order, the pressure changes by +5.01 and −4.57 GPa, which is a bulk modulus of 239 GPa. Each 1% of volume changes a by 0.31%, b by 0.33% and c by 0.34%, and the angles too.", "The integral of the spin density's size, which is 1.55 μB per atom, changes by −1.54% when squeezed and by +1.46% when stretched, so d ln m/d ln V is 0.75."]}, "run_times": {"this_property": ["r²SCAN relaxation in a fixed cell, 7 runs (18 atoms, 432 k-points, spin-polarised): from 88 s (2 steps) to 3.2 min (4 steps) on 16 vCPUs (Intel Xeon), summing to 16 min."]}}